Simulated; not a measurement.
{"formula": "HfRh", "space_group": "Pm-3m", "property": "a calculation that gave no result", "of": "relaxed structure and ground state", "method": {"name": "r²SCAN-L", "program": "VASP 6.6.1", "in_general": "The crystal is relaxed with density functional theory in VASP, a plane-wave PAW code, using r²SCAN-L, a meta-GGA functional that takes the density's Laplacian in place of the orbitals' kinetic energy, with spin. DFT starts from a learned potential's guess (PET-MAD or PET-OMat) where that lies near the starting structure, and from the starting structure too where the guess goes far. A few collinear magnetic orders are tried wherever a moment survives, and the relaxation keeps the starting symmetry unless such an order lowers it. All this is at 0 K, for perfectly ordered crystals, without zero-point energy, spin–orbit coupling, a Hubbard U or long-range dispersion forces. VASP gives the energies, forces and stresses, and our own optimiser moves the atoms and the cell, with the stress corrected for the finite cutoff. With moments it converges badly in VASP at these settings. In our tests on 16 small magnets a tenth of its runs failed, and only four crystals had a result after four or more hours on 16 CPUs. Four elements that it doesn't take here converged in it to energies that seem too low by over 0.1 eV per atom, and a compound could do the same."}, "notes": ["Its times may leave out other runs that it had begun."], "structure": {"relaxed_in": null, "starting_structure": "a measured one from the Crystallography Open Database", "before_relaxation": {"space_group": "Pm-3m", "cell": {"a": 3.227}, "sites": [["Hf", "1a", 0, 0, 0], ["Rh", "1b", 0.5, 0.5, 0.5]]}}, "notes_on_the_results": {"notes": ["The electrons settled in another state when the bands were calculated."]}, "run_times": {"this_calculation": ["VASP, r²SCAN-L single point, 8 runs (light settings): from 18 s (2 atoms, 1,024 k-points) to 8.4 min (4 atoms, 512 k-points, spin-polarised) on 4 vCPUs, summing to 26 min.", "The learned potential PET-OMat, finite-difference Hessian to precondition DFT's relaxation, 3 runs (2 atoms): 9 to 11 s each on 4 vCPUs, summing to 29 s.", "VASP, r²SCAN-L relaxation (2 atoms, 1,372 k-points, spin-polarised, 5 steps): 12 min on 4 vCPUs (Intel Xeon).", "VASP, r²SCAN-L relaxation, 2 runs (2 atoms, 3,456 k-points, spin-polarised): 12 min (5 steps) and 27 min (6 steps) on 16 vCPUs (AMD EPYC).", "VASP, r²SCAN-L single point with band energies, 2 runs (2 atoms, bands at 140 k-points): 78 s (3,456 k-points) and 95 s (1,372 k-points) on 4 vCPUs.", "VASP, r²SCAN-L single point with band energies (2 atoms, 3,456 k-points, bands at 140 k-points, spin-polarised): 2.0 min on 16 vCPUs (AMD EPYC).", "Together these used 14 vCPU-hours."]}}